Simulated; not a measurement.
{"series": "Core levels after adsorption of O on monoclinic HfO₂(-111)", "what_changes": "how the surface is ended", "about": "These values are gathered from the members' own records, and the series may have further members that aren't given here. A pair of members is compared in the methods that have both. The methods disagree on it if two put it in opposite orders, each by more than any stated margin, and it's otherwise too close to tell if one is within that margin. Signs are counted likewise. A percentage is null where the mean size is within the margin. Agreement between methods doesn't show that they're right.", "quantities": [{"quantity": "O 1s binding energy from the clean face's vacuum level, in eV", "methods_and_checks": ["Plane-wave PAW DFT in VASP 6.6.1, as the difference of total energies with and without a core hole, corrected on a surface for the hole's periodic images. Each functional takes the same structure, which r²SCAN+rVV10 in our DFT code relaxed, mostly from a learned potential's proposal. Each element's binding energies are tied to one measured line, so the functionals' agreement on their size shows little, and it's their changes between members that test them. The runs have a frozen core, and on our test molecules r²SCAN's 2p shifts of Al, Si, P and S were on average 6 to 7% larger than all-electron PySCF's, by up to 0.6 eV, and some metals' were off by as large a share or more. A small shift whose initial- and final-state parts nearly cancel can be off by a larger one. A member with unlike atoms of an element gives the sort that its note names. Unless the quantity names an element, that atom can be of another element from one member to the next, as the one that binds comes first. Outside metals each face has its own zero, its vacuum level, so a change of binding energy between faces includes that of their potentials, and spectra wouldn't show it as it stands. Members can differ in their site and coverage, and their own records have the known errors."], "members": [{"member": "bare monoclinic HfO₂(-111)", "note": "1s of O, bonded to O and 2 Hf of the surface; its own record has a doubt; its sort is unchecked against measurements. Its energy was slow to settle, probably as electrons drifted into a level that the hole pulls down, so every functional's value may include some or all of that transfer.", "r²SCAN": 537.75, "HSE06": 537.96, "PBEsol": 537.83}, {"member": "fluorinated monoclinic HfO₂(-111), with 18.3 F per nm²", "note": "1s of O, bonded to O and 3 Hf of the surface; its own record has a doubt; its sort is unchecked against measurements. Its energy was slow to settle, probably as electrons drifted into a level that the hole pulls down, so every functional's value may include some or all of that transfer.", "HSE06": 540.68, "PBEsol": 540.26}, {"member": "hydroxylated monoclinic HfO₂(-111), with 2.3 terminal OH and 2.3 bridging OH per nm²", "note": "1s of O, bonded to O and 2 Hf of the surface; its own record has a doubt; its sort is unchecked against measurements. Its energy was slow to settle, probably as electrons drifted into a level that the hole pulls down, so every functional's value may include some or all of that transfer.", "r²SCAN": 537.43, "HSE06": 537.58, "PBEsol": 537.49}, {"member": "hydroxylated monoclinic HfO₂(-111), with 2.3 terminal OH, 2.3 bridging OH and 2.3 H₂O per nm²", "note": "1s of O, bonded to O and 2 Hf of the surface; its own record has a doubt; its sort is unchecked against measurements. Its energy was slow to settle, probably as electrons drifted into a level that the hole pulls down, so every functional's value may include some or all of that transfer.", "r²SCAN": 537.04, "HSE06": 537.18, "PBEsol": 537.1}]}, {"quantity": "shift from the substrate's own line, of a surface atom that the species has changed, in eV", "methods_and_checks": ["Plane-wave PAW DFT in VASP 6.6.1, as the difference of total energies with and without a core hole, corrected on a surface for the hole's periodic images. Each functional takes the same structure, which r²SCAN+rVV10 in our DFT code relaxed, mostly from a learned potential's proposal. Each element's binding energies are tied to one measured line, so the functionals' agreement on their size shows little, and it's their changes between members that test them. The runs have a frozen core, and on our test molecules r²SCAN's 2p shifts of Al, Si, P and S were on average 6 to 7% larger than all-electron PySCF's, by up to 0.6 eV, and some metals' were off by as large a share or more. A small shift whose initial- and final-state parts nearly cancel can be off by a larger one. A member with unlike atoms of an element gives the sort that its note names. Unless the quantity names an element, that atom can be of another element from one member to the next, as the one that binds comes first. Outside metals each face has its own zero, its vacuum level, so a change of binding energy between faces includes that of their potentials, and spectra wouldn't show it as it stands. Members can differ in their site and coverage, and their own records have the known errors."], "members": [{"member": "bare monoclinic HfO₂(-111)", "note": "4f7/2 of surface Hf bonded to 6 O, and to O of the species; the mean of 1 at -0.09 and 1 at 0.29 in r²SCAN; its sort is unchecked against measurements", "r²SCAN": 0.1, "HSE06": 0.13, "PBEsol": 0.1}, {"member": "fluorinated monoclinic HfO₂(-111), with 18.3 F per nm²", "note": "1s of surface O bonded to 3 Hf, and to O of the species; its own record has a doubt; its sort is unchecked against measurements. Its energy was slow to settle, probably as electrons drifted into a level that the hole pulls down, so every functional's value may include some or all of that transfer.", "r²SCAN": 2.88, "HSE06": 3.03, "PBEsol": 2.77}, {"member": "hydroxylated monoclinic HfO₂(-111), with 2.3 terminal OH and 2.3 bridging OH per nm²", "note": "4f7/2 of surface Hf bonded to 6 O, and to O of the species; its sort is unchecked against measurements", "r²SCAN": 0.06, "HSE06": 0.08, "PBEsol": 0.05}, {"member": "hydroxylated monoclinic HfO₂(-111), with 2.3 terminal OH, 2.3 bridging OH and 2.3 H₂O per nm²", "note": "4f7/2 of surface Hf bonded to 6 O, and to O of the species; its sort is unchecked against measurements", "r²SCAN": 0.06, "HSE06": 0.08, "PBEsol": 0.06}], "agreement": {"margin": 0.1, "all methods": {"on_each_member's_sign": {"agree": 1, "disagree": 0, "too_close_to_tell": 3}, "on_each_pair's_order": {"agree": 3, "disagree": 0, "too_close_to_tell": 3}}, "HSE06 against r²SCAN": {"on_each_member's_sign": {"agree": 1, "disagree": 0, "too_close_to_tell": 3}, "on_each_pair's_order": {"agree": 3, "disagree": 0, "too_close_to_tell": 3}, "mean_difference": 0.055, "mean_absolute_difference_as_percent_of_the_mean_size": 7.1, "mean_absolute_difference_in_changes_between_members_as_percent_of_their_mean_size": 4.7}, "PBEsol against r²SCAN": {"on_each_member's_sign": {"agree": 1, "disagree": 0, "too_close_to_tell": 3}, "on_each_pair's_order": {"agree": 3, "disagree": 0, "too_close_to_tell": 3}, "mean_difference": -0.03, "mean_absolute_difference_as_percent_of_the_mean_size": 3.9, "mean_absolute_difference_in_changes_between_members_as_percent_of_their_mean_size": 4.0}}}]}